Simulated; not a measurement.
{"formula": "SbB3O6", "space_group": "C2", "property": "spin–orbit splittings at the band edges", "method": {"name": "r²SCAN with spin–orbit coupling", "program": "dft", "known_error": "In our tests on 11 semiconductors with no atom heavier than tellurium, r²SCAN's split-off energies were typically 5% under the measured ones (in Carrier and Wei, arXiv:cond-mat/0403409), while its gaps are usually too narrow, and its spin splittings have had only one test against measurement (Sakano et al., arXiv:1205.3005)."}, "notes": ["The bands, and so the gap, were made self-consistent with spin–orbit coupling, with no atom moved.", "Coordinates of k are in the reciprocal axes of the conventional cell.", "The remaining notes are on the crystal's structure and ground state.", "The gap in r²SCAN is typically 20 to 30% too narrow, by our tests."], "values": {"r²SCAN_gap_without_the_coupling_eV": 4.46, "r²SCAN_gap_with_the_coupling_eV": 4.43, "valence_top_at": "near k = (0.95, 0, −0.43)", "conduction_bottom_at": "near k = (0, 0.03, 0.5)", "valence_spin_splitting_meV": 10, "valence_spin_splitting_coefficient_α_eV_Å": 0.12, "conduction_spin_splitting_meV": 17, "conduction_spin_splitting_coefficient_α_eV_Å": 0.22}, "structure": {"cell": {"a": 7.122, "b": 5.015, "c": 6.42, "beta": 105.61}, "sites": [["Sb", "2a", 0, 0, 0], ["B", "2b", 0, 0.7339, 0.5], ["B", "4c", 0.2454, 0.578, 0.302], ["O", "4c", 0.0932, 0.9132, 0.6876], ["O", "4c", 0.1481, 0.567, 0.4537], ["O", "4c", 0.1983, 0.7258, 0.1166]], "relaxed_in": "r²SCAN", "starting_structure": "a calculated one, made by putting other elements into a structure from the Materials Project or the Crystallography Open Database and relaxing it with the learned potential PET-OMat"}, "ground_state": {"method": "r²SCAN", "program": "dft", "energy_above_hull_meV_per_atom": 0, "magnetic_order": "none"}, "notes_on_the_results": {"notes": ["Without the coupling, neither edge is a threefold level that lies clear of the other bands, so no split-off energy is given.", "Spins at the valence edge: the band's two branches lie 10 meV apart. The edge lies 0.072 Å⁻¹ from the zone-boundary point k = (1, 0, −0.5), where time reversal makes them meet, and 3.0 meV higher than the band there. Near that point they part by 2αk, with a linear coefficient α of 0.12 eV Å roughly along [1 0 0] and next to nothing across it. The spins keep mostly to one axis, roughly along [2 0 −3]. Their component along it makes up 100% of their squared length, with each direction of k weighted by its splitting squared.", "Spins at the conduction edge: the band's two branches lie 17 meV apart. The edge lies 0.039 Å⁻¹ from the zone-boundary point k = (0, 0, 0.5), where time reversal makes them meet, and 4.0 meV lower than the band there. Near that point they part by 2αk, with a linear coefficient α of 0.22 eV Å along [0 1 0], 0.13 along [1 0 1], and next to nothing at right angles to both. The spins turn the opposite way to k as k goes round the point, in Dresselhaus's pattern. Their component along any one axis makes up at most 73% of their squared length, with each direction of k weighted by its splitting squared."]}, "run_times": {"this_property": ["r²SCAN+SOC single point with band energies (10 atoms, 96 k-points, with a search for the band edges): 90 s on 16 vCPUs (Intel Xeon)."]}}